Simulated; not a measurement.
{"subject": "Segregation of Cl in place of Si to the coincidence interface of tetragonal MoSi2(110) with N-terminated wurtzite AlN(000-1)", "series": ["Guests in place of Si at the coincidence interface of tetragonal MoSi2(110) with N-terminated wurtzite AlN(000-1), in which the guest changes", "Cl in place of Si at the interfaces of MoSi2 (C11b), in which the other material or the faces that meet changes"], "method": "Plane-wave PAW r²SCAN, at a cutoff of 510 eV, with no spin–orbit coupling, zero-point energy or entropy. The periodic cell has 153 sites and one guest for every 0.71 nm² of the interface, 9.0 Å from its images. Its size is fixed, and its second interface, whose atoms are held, is 15.7 Å away across the MoSi2. The learned potential PET-MAD proposed forms at the interface from 84 starts. r²SCAN relaxed 8 of those forms, mostly the likeliest to be lowest. The perfect crystal, in a cell of 81 sites, was searched likewise. Throughout, the perfect crystal included, the guest replaces one Si atom. It may prefer another sort of site, which isn't compared here. A guest beside a vacancy wasn't tried, and a large one may lie lower there. Nor was it tried on the sites of the AlN or inside that, where it may lie lower. Relaxations ran to 0.015 eV/Å, looser than the program's default, on 6 k-points with a Gaussian smearing of 0.25 eV. Each energy is a single point on 30 k-points, at a smearing of 0.15 eV, with a search for lower electronic states, extrapolated to no smearing. In those the program solves a few k-points and interpolates to the rest, which isn't its default, and the search's trials take a coarser mesh. The other cells' meshes are about as dense. The other methods are such single points on r²SCAN's lowest structures, scaled to their own volume of MoSi2: PBEsol (480 eV, lengths × 0.9978) and RPBE (480 eV, lengths × 1.0101). Neighbours are an element's atoms up to 1.25 times as far as its nearest. A segregation energy is a form's energy less that of the guest's lowest form in the perfect crystal, so a negative one means that the interface binds it. The perfect crystal's lowest form was also relaxed in r²SCAN in a cell of 432 sites. That changes its lowest energy by +0.02 eV in r²SCAN, +0.01 eV in PBEsol and +0.02 eV in RPBE, and the segregation energies count from there. Whether the guest would dissolve or precipitate isn't tested.", "known_errors": "In our tests on 6 cases at interfaces, twice the area moved the lowest segregation energy by 0.04 eV on average (8% of the mean size, and at most 0.11 eV), and the change in the work of separation by 0.07 eV on average (8% of the mean size, and at most 0.18 eV). Harder searches on other potentials found a form over 0.05 eV lower, in the bulk or at the interface, in none of 20 random cases, and on the faces in 4 of 20. None of those tests had a compound wire or SiO2. In MoSi2 and WSi2 a defect's energy can converge slowly with the cell's size. So a weak binding's sign may differ at a lower coverage. ", "lab_check": "Too few measurements could be compared to pass or fail our segregation energies at interfaces. Against the only one, a loosely measured enthalpy at Al's interface with Al₂O₃, r²SCAN bound the guest too weakly, by 57% of the measured size.", "clean_interface": {"method": "r²SCAN", "surface_cells_of_wire_and_partner": [4, 9], "angle_between_their_shortest_lattice_vectors_deg": 0.1, "wire_strain_percent": 0, "partner_principal_strains_percent": [-2.8, -3.1], "wire_thickness_A": 15.7, "partner_thickness_A": 10.5, "wire_atoms_in_a_full_layer": 12, "wire_atoms_added_at_the_interface": 9, "wires_outer_layers": [{"atoms": 9, "spacing_from_the_partners_first_layer_A": 1.87}], "pairs_across_the_interface": {"Mo-Al": {"shortest_A": 3.15, "within_3.3_A": {"pairs_per_nm2": 9.9, "mean_A": 3.2}}, "Mo-N": {"shortest_A": 2.15, "within_2.7_A": {"pairs_per_nm2": 4.2, "mean_A": 2.19}}, "Si-Al": {"shortest_A": 2.7, "within_2.78_A": {"pairs_per_nm2": 2.8, "mean_A": 2.71}}, "Si-N": {"shortest_A": 1.78, "within_2.18_A": {"pairs_per_nm2": 8.5, "mean_A": 1.81}}}, "work_of_separation_J_m2": 4.96, "parted_face": "The faces keep the interface's own arrangement or number of atoms, so they aren't both perfect.", "work_of_adhesion_against_a_perfect_face_J_m2": 3.94, "work_of_parting_one_layer_within_the_wire_J_m2": 3.26, "found_by": "learned potentials' searches over translations and the number of the wire's formula units, with the lowest forms relaxed in r²SCAN. The orientation and termination were chosen, and the interface was kept sharp."}, "in_the_perfect_crystal": [{"form": "in place of Si", "r²SCAN": {"site_without_the_guest": {"neighbours": "9 Si at a mean 2.88 Å and 5 Mo at a mean 2.60 Å", "Voronoi_volume_A3": 13.4}, "guest_to_neighbours_A": {"Mo": [2.45, 2.72, 2.72, 2.73, 2.73], "Si": [2.66, 2.66, 2.66, 2.67, 2.79, 3.2, 3.2, 3.2, 3.21]}, "guest_Voronoi_volume_A3": 14.3, "largest_move_of_the_host_A": 0.12, "guest_Bader_charge_e": -0.69}}], "at_the_interface": [{"form": "in place of Si, 0.8 Å from the plane", "such_places_per_nm2": 1.41, "r²SCAN": {"site_without_the_guest": {"neighbours": "1 N at a mean 1.83 Å", "Voronoi_volume_A3": 15.5}, "guest_to_neighbours_A": {"Mo": [2.43, 2.44, 2.58], "N": [2.54, 3.09, 3.14], "Si": [2.81, 2.96, 3.25, 3.34, 3.44], "Al": [3.1, 3.14, 3.71, 3.72]}, "guest_Voronoi_volume_A3": 18.3, "largest_move_of_the_host_A": 0.46, "guest_Bader_charge_e": -0.6, "segregation_energy_eV": -2.91}}, {"form": "in place of Si, 0.9 Å from the plane", "such_places_per_nm2": 1.41, "r²SCAN": {"site_without_the_guest": {"neighbours": "1 N at a mean 1.83 Å", "Voronoi_volume_A3": 15.3}, "guest_to_neighbours_A": {"Mo": [2.43, 2.45, 2.56], "N": [2.53, 3.1, 3.1], "Si": [2.79, 2.95, 3.27, 3.35, 3.43], "Al": [2.86, 3.52, 3.53]}, "guest_Voronoi_volume_A3": 18.1, "largest_move_of_the_host_A": 0.46, "guest_Bader_charge_e": -0.61, "segregation_energy_eV": -2.86}}, {"form": "in place of Si, 1.1 Å from the plane", "such_places_per_nm2": 1.41, "r²SCAN": {"site_without_the_guest": {"neighbours": "1 N at a mean 1.81 Å and 3 Si at a mean 2.68 Å", "Voronoi_volume_A3": 15.4}, "guest_off_that_site_A": 0.79, "guest_to_neighbours_A": {"N": [2.49], "Mo": [2.51, 2.57], "Si": [2.52, 2.84, 2.93, 3.11], "Al": [2.97, 3.31, 3.52]}, "guest_Voronoi_volume_A3": 18.3, "largest_move_of_the_host_A": 0.44, "guest_Bader_charge_e": -0.61, "segregation_energy_eV": -2.56}}, {"form": "in place of Si, 0.8 Å from the plane", "such_places_per_nm2": 1.41, "r²SCAN": {"site_without_the_guest": {"neighbours": "1 N at a mean 1.78 Å and 3 Mo at a mean 2.49 Å", "Voronoi_volume_A3": 15.3}, "guest_to_neighbours_A": {"Mo": [2.34, 2.45, 2.45], "N": [2.46], "Al": [2.91, 3.3, 3.32], "Si": [3.07, 3.14, 3.21, 3.35, 3.36, 3.47, 3.6, 3.76]}, "guest_Voronoi_volume_A3": 18.0, "largest_move_of_the_host_A": 0.53, "guest_Bader_charge_e": -0.59, "segregation_energy_eV": -2.51}}, {"form": "in place of Si, 1.1 Å from the plane (the roomiest site)", "such_places_per_nm2": 1.41, "r²SCAN": {"site_without_the_guest": {"neighbours": "1 N at a mean 1.81 Å and 3 Si at a mean 2.68 Å", "Voronoi_volume_A3": 15.5}, "guest_off_that_site_A": 0.79, "guest_to_neighbours_A": {"N": [2.48], "Si": [2.5, 2.8, 2.93, 3.12], "Mo": [2.51, 2.59], "Al": [3.04, 3.29, 3.56]}, "guest_Voronoi_volume_A3": 18.3, "largest_move_of_the_host_A": 0.39, "guest_Bader_charge_e": -0.61, "segregation_energy_eV": -2.51}}, {"form": "off its site, 1.5 Å from the plane, with one Si site left empty 1.8 Å away", "such_places_per_nm2": 1.41, "r²SCAN": {"site_without_the_guest": {"neighbours": "5 Si at a mean 2.62 Å and 4 Mo at a mean 2.62 Å", "Voronoi_volume_A3": 14.9}, "guest_off_that_site_A": 1.76, "guest_to_neighbours_A": {"Si": [2.1, 2.58], "Mo": [2.47], "N": [2.85, 3.07, 3.22]}, "guest_Voronoi_volume_A3": 16.7, "largest_move_of_the_host_A": 1.02, "guest_Bader_charge_e": -0.91, "segregation_energy_eV": -1.99}}, {"form": "in place of Si, 3.3 Å from the plane (the tightest site)", "such_places_per_nm2": 1.41, "r²SCAN": {"site_without_the_guest": {"neighbours": "5 Mo at a mean 2.56 Å and 6 Si at a mean 2.72 Å", "Voronoi_volume_A3": 13.2}, "guest_to_neighbours_A": {"Mo": [2.36, 2.46, 2.49, 2.51], "Si": [2.64, 2.69, 2.78, 2.88, 2.9, 3.0]}, "guest_Voronoi_volume_A3": 13.9, "largest_move_of_the_host_A": 0.51, "guest_Bader_charge_e": -0.75, "segregation_energy_eV": -1.33}}], "lowest_form": {"segregation_energy_eV": {"r²SCAN": -2.91, "PBEsol": -2.32, "RPBE": -2.53}, "agreement": "The methods agree on the sign. In r²SCAN, PBEsol and RPBE the interface binds the guest. They span 0.59 eV, or 20% of the largest."}, "cohesion": {"method": "The cell is parted between its two materials by 13 Å of vacuum, with a dipole correction, and relaxed. The change in the work of separation is the guest's energy on the faces less that in its lowest form at the interface (Rice and Wang's measure), so a positive one strengthens it and a negative one embrittles it. This is ideal brittle parting, with no plasticity, and it matters only as far as the guest gathers there. r²SCAN relaxed 6 forms on the faces, all but one from the potential. The two materials stay joined at the cell's second interface.", "lab_check": "This sort missed its lab check, of the sign of a guest's effect on adhesion. With the guest in the lowest form that counted on either face, r²SCAN (in some cases r²SCAN+rVV10) had the right sign in 12 of 13 cases where it lowers a measured adhesion, and in 6 of 11 where it raises one (3 of 11 before we found values on oxides' faces unsound, and stopped counting them). With the guest kept on the wire's face those were 9 of 13 and 9 of 11. Most of the measurements are loose, and a bare face can be far more reactive than a real one.", "doubts": ["Some of these results are doubtful; see the notes after them."], "with_the_guest_on_the_face_of_the_wire": {"form": "1.0 Å beyond the outermost plane of the face of MoSi2, with one Si site left empty 1.9 Å away", "r²SCAN": {"site_without_the_guest": {"neighbours": "2 Si at a mean 2.46 Å and 4 Mo at a mean 2.82 Å"}, "guest_off_that_site_A": 1.85, "guest_to_neighbours_A": {"Mo": [2.46, 2.47]}, "largest_move_of_the_host_A": 0.18, "guest_Bader_charge_e": -0.59, "change_in_work_function_eV": 0.12, "segregation_energy_eV": -6.4}, "change_in_work_of_separation_eV_per_guest": {"r²SCAN": -3.49, "PBEsol": -3.34, "RPBE": -3.45}}, "with_the_guest_on_the_face_of_the_other_material": {"form": "1.7 Å beyond the outermost plane of the face of AlN, with one Si site left empty on the other face", "r²SCAN": {"site_without_the_guest": {"neighbours": "3 Si at a mean 2.68 Å and 3 Mo at a mean 2.53 Å"}, "guest_to_neighbours_A": {"N": [1.77]}, "largest_move_of_the_host_A": 0.48, "guest_Bader_charge_e": -0.01, "change_in_work_function_eV": 0.01}}, "notes_on_the_results": {"doubts": ["In r²SCAN, PBEsol and RPBE, on the faces, the cell without the guest is magnetic, and the guest can change its moments.", "The clean MoSi2 parts more easily within itself, so this isn't where the joint would break, and its own atoms may also gain by staying on the other face.", "So its faces are metastable, and the value of a guest that disturbs them is unsure by up to about 1.1 eV."]}}, "structure": {"about": "The lowest form at the interface, relaxed in r²SCAN, in Å, from the guest outwards. The interface is normal to z.", "cell": [[9.035, 0.0, 0.0], [4.496, 7.837, 0.0], [1.153, 0.649, 26.192]], "atoms": "Cl 0.00 0.00 0.00; Mo 2.33 0.68 -0.08; Mo 0.42 0.99 -2.19; N -0.76 0.36 2.40; Mo 0.66 -2.49 -0.11; Si 0.35 -1.55 -2.31; Si -1.92 -0.28 -2.24; N 2.24 0.40 2.09; Al 0.74 1.23 2.74; Al -0.73 -1.37 2.73; N 0.75 -2.25 2.06; Si 1.24 2.99 0.29; Si -1.87 -2.75 0.33; Si -1.81 2.24 -1.89; Si 2.75 -0.42 -2.24; N 0.76 2.99 2.02; Al -2.26 1.23 2.67; Al 2.22 -1.34 2.67; N -2.24 -2.28 2.00; Si 3.42 -1.78 0.22; Mo -1.81 -2.85 -2.11; Si -2.66 3.10 0.21; Si 0.37 3.64 -1.88; Si 2.60 2.35 -2.15; N -2.24 2.98 1.96; N -3.76 0.33 1.97; Si -4.25 0.40 0.26; Si -0.72 0.37 -4.39; Mo 2.70 -2.95 -2.04; Si -4.04 -1.63 -1.74; Al -0.76 3.86 2.61; Mo 1.56 -0.97 -4.38; Al -3.75 -1.40 2.63; Al 3.75 1.22 2.72; Mo 3.82 2.92 0.04; N 0.79 1.27 4.62; N -0.75 -1.43 4.61; Si 1.53 1.65 -4.38; Si -0.74 -2.28 -4.40; Al -0.75 0.37 5.12; Al 2.29 3.81 2.75; N -2.31 1.26 4.57; N 2.28 -1.37 4.56; Mo -0.73 2.96 -4.31; N 3.80 2.96 2.19; Mo -2.97 -0.96 -4.39; Mo 4.89 0.96 -2.13; Si -3.00 1.66 -4.32; Al 0.78 -2.25 5.21; Al 2.27 0.36 5.25; Si 3.83 0.35 -4.36; Si 1.57 -3.57 -4.35; N -0.74 3.85 4.50; N -3.74 -1.39 4.51; N -5.29 -2.22 1.95; N 3.78 1.21 4.59; Al 0.75 2.98 5.25; Al -2.25 -2.26 5.24; Si -2.98 -3.56 -4.31; Al -2.25 2.98 5.19; N 2.25 3.85 4.60; Al -3.76 0.35 5.22; Si 4.97 3.58 -2.13; Mo 3.79 2.97 -4.34; Mo 0.41 1.00 -6.61; Si 0.42 -1.61 -6.63; Si -1.87 -0.31 -6.60; Al 3.78 2.96 5.20; Al 5.28 3.87 2.70; N -0.73 0.36 7.05; Si -5.21 -2.29 -4.29; Si 2.66 -0.31 -6.63; Si -1.84 2.32 -6.59; Mo -1.85 -2.93 -6.61; N 0.79 -2.25 7.07; N 2.28 0.36 7.13; Si 2.67 2.32 -6.62; Si 0.38 3.60 -6.59; Al -5.25 -2.25 5.19; N 0.76 2.98 7.13; N -2.25 -2.26 7.11; Al -0.72 -1.37 7.68; Mo -4.12 1.01 -6.60; Al 0.76 1.22 7.77; Si -4.10 -1.61 -6.61; N -2.23 2.98 7.06; N 5.29 3.85 4.58; N -3.75 0.34 7.10; Al -2.23 1.23 7.69; Al 2.29 -1.39 7.74; N 3.77 2.96 7.08; Al -0.75 3.85 7.75; Al 3.79 1.23 7.75; Al -3.75 -1.39 7.76; Si -0.72 0.36 -8.88; Al 2.27 3.84 7.76; Si 4.90 3.60 -6.61; Mo 1.53 -0.96 -8.84; N -5.24 -2.25 7.07; Si 1.52 1.65 -8.88; Si -0.74 -2.27 -8.87; Mo -0.74 2.96 -8.84; Mo -2.98 -0.95 -8.86; Si -3.00 1.65 -8.86; Mo -6.36 -2.91 -6.59; Si 3.80 0.36 -8.87; Si 1.55 -3.56 -8.85; N -0.70 -1.39 9.56; N 0.77 1.22 9.68; N -2.23 1.24 9.56; N 2.29 -1.41 9.62; Si -2.97 -3.56 -8.87; Al 5.28 3.84 7.66; Mo 3.78 2.96 -8.86; Al -0.78 0.32 10.30; N -0.76 3.85 9.63; N 3.82 1.22 9.63; N -3.74 -1.39 9.65; Al 0.77 -2.30 10.22; Si -5.25 -2.27 -8.85; Al 2.31 0.34 10.33; N 2.29 3.86 9.64; Al -2.20 -2.21 10.30; Al 0.77 2.99 10.34; Al -2.28 2.97 10.23; Al -3.68 0.35 10.30; Mo 0.40 1.01 -11.09; Si 0.40 -1.60 -11.12; Si -1.88 -0.31 -11.16; Al 3.82 2.98 10.27; Si 2.65 -0.30 -11.13; Si -1.86 2.31 -11.12; N 5.29 3.84 9.51; Mo -1.86 -2.91 -11.12; Si 0.38 3.61 -11.12; Si 2.66 2.32 -11.18; Al -5.24 -2.26 10.34; Mo -4.12 1.01 -11.12; Si -4.11 -1.60 -11.12; Si 4.89 3.61 -11.13; Si 0.42 1.01 12.81; Si 0.42 -1.59 12.79; Mo -1.85 -0.30 12.84; Mo -6.38 -2.91 -11.05; Si -1.84 2.31 12.80; Si 2.62 2.29 12.74; Mo 2.68 -0.31 12.95; Si -1.83 -2.92 12.82; Mo 0.40 3.63 12.95; Si 2.71 -2.89 12.91; Si -4.14 -1.63 12.90; Si 4.93 1.01 12.82; Mo 4.93 3.63 12.80"}, "run_times": ["relaxations with the learned potential PET-MAD, which propose the guest's sites, 3 runs (81 to 153 atoms): 35 to 520 s each on 16 vCPUs (AMD EPYC, Intel Xeon).", "r²SCAN relaxation, 18 runs (81 to 153 atoms): 67 to 712 s each on 8 vCPUs (AMD EPYC, AMD EPYC 9755, Intel Xeon).", "r²SCAN single point, with a search for lower electronic states, in the DFT code, 4 runs (81 atoms): 231 to 413 s each on 8 vCPUs (AMD EPYC).", "PBEsol stresses of the perfect crystal, for its lattice, in the DFT code (3 atoms): 20 s on 16 vCPUs (AMD EPYC).", "PBEsol single point, with a search for lower electronic states, in the DFT code, 4 runs (81 atoms): 127 to 210 s each on 8 vCPUs (AMD EPYC).", "RPBE stresses of the perfect crystal, for its lattice, in the DFT code (3 atoms): 19 s on 16 vCPUs (AMD EPYC).", "RPBE single point, with a search for lower electronic states, in the DFT code, 4 runs (81 atoms): 194 to 352 s each on 8 vCPUs (AMD EPYC, Intel Xeon).", "r²SCAN single point, with a search for lower electronic states, in the DFT code, 2 runs (153 atoms): 41 to 153 s each on one H200.", "r²SCAN single point, with a search for lower electronic states, in the DFT code, 7 runs (153 atoms): 691 to 1,616 s each on 16 vCPUs (AMD EPYC, AMD EPYC 9755, Intel Xeon).", "PBEsol single point, with a search for lower electronic states, in the DFT code (153 atoms): 251 s on 16 vCPUs (AMD EPYC).", "PBEsol single point, with a search for lower electronic states, in the DFT code, 2 runs (153 atoms): 19 to 56 s each on one H200.", "RPBE single point, with a search for lower electronic states, in the DFT code (153 atoms): 295 s on 16 vCPUs (Intel Xeon).", "RPBE single point, with a search for lower electronic states, in the DFT code, 2 runs (153 atoms): 20 to 67 s each on one H200.", "r²SCAN relaxation (153 atoms): 31 s on one H200.", "r²SCAN relaxation, 10 runs (153 atoms): 749 to 3,668 s each on 16 vCPUs (AMD EPYC, AMD EPYC 9755, Intel Xeon, Intel Xeon 6975P-C).", "r²SCAN relaxation, 3 runs (153 to 432 atoms): 22 to 55 s each on one H100.", "r²SCAN single point, with a search for lower electronic states, in the DFT code, 8 runs (153 to 432 atoms): 69 to 297 s each on one H100.", "PBEsol single point, with a search for lower electronic states, in the DFT code, 6 runs (153 to 432 atoms): 21 to 73 s each on one H100.", "RPBE single point, with a search for lower electronic states, in the DFT code, 6 runs (153 to 432 atoms): 23 to 81 s each on one H100.", "rev-vdW-DF2 stresses of the perfect crystal, for its lattice, in the DFT code (3 atoms): 36 s on 16 vCPUs (Intel Xeon).", "rev-vdW-DF2 single point, with a search for lower electronic states, in the DFT code, 2 runs (81 atoms): 102 to 119 s each on 8 vCPUs (AMD EPYC).", "rev-vdW-DF2 single point, with a search for lower electronic states, in the DFT code, 2 runs (432 atoms): 25 to 34 s each on one H100."]}